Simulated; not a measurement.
{"formula": "Li2AgPuCl8", "space_group": "P-1", "property": "orbital make-up of the electronic states", "method": {"name": "r²SCAN+U (U = 1 eV on Pu), with Löwdin's projections of the states", "program": "dft", "known_error": "We haven't tested it with a U on an f shell, and without a U another choice of orbitals often changes a share by 10 to 60% of itself, and typically moves a centre by 0.1 eV, or by 0.3 for an early metal's d and 0.7 for a metal's p."}, "notes": ["The DFT code projects the states on free atoms' orbitals, made orthogonal by Löwdin's method, and our own script averages over energy, so counts and shares are approximate.", "A shell's centre is the mean energy of the middle 80% of its filled states, over all its element's atoms, and its marks are the means around their 10% and 90% points. Its count includes its share of the bonds, so a formally empty shell has one too.", "Energies are from the valence-band top, and states are counted down to −12 eV, or −17 for Pu 6d and Cl 3p. A shell may have gaps between its marks, so its centre is a mean and needn't be a level. Weight in a distant band can pull a mark far out, and the centre too.", "The U lowers the filled states of the shell that it acts on and raises the empty ones, so these figures depend on its size.", "In reality the 5f states of Pu are much changed by spin–orbit coupling and by correlation, which are left out, so their figures are only a rough guide.", "The shares of the highest filled and the lowest empty state are means over any states that are degenerate with them. Those within 0.3 eV can differ, since a flatter band nearby can outweigh that state.", "The rest of the states lies in shells that aren't named, such as most elements' outer s, or in no orbital, as between the atoms. Most metals' empty p shells aren't projected on, so their neighbours' counts and shares take in part of that weight.", "The d shell of Pu is wide enough to take in part of the neighbours' states, so its weight in the filled states can be too high.", "The remaining notes are on the crystal's structure and ground state.", "r²SCAN+U can choose the wrong magnetic order, or give one to a crystal that really has none."], "caution": "The crystal's structure or ground state is in some doubt; see the notes after the results.", "values": {"filled_shells": {"Ag 4d": {"electrons_per_atom": 9.5, "centre_eV": -3.16, "lower_mark_eV": -4.4, "upper_mark_eV": -1.1}, "Pu 6d": {"electrons_per_atom": 2.2, "centre_eV": null, "lower_mark_eV": null, "upper_mark_eV": -2.2}, "Pu 5f": {"electrons_per_atom": 4.8, "centre_eV": -2.27, "lower_mark_eV": -3.1, "upper_mark_eV": -1.0}, "Cl 3p": {"electrons_per_atom": 5.4, "centre_eV": -2.09, "lower_mark_eV": -3.7, "upper_mark_eV": -0.9}}, "shares_within_0.3_eV_of_the_valence_band_top_percent": {"Cl 3p": 67, "Ag 4d": 28, "Pu 5f": 1, "Pu 6d": 1, "the rest": 3}, "shares_within_0.3_eV_of_the_conduction_band_bottom_percent": {"Cl 3p": 56, "Ag 4d": 31, "Pu 5f": 9, "Pu 6d": 1, "the rest": 3}, "shares_of_the_highest_filled_state_percent": {"Cl 3p": 70, "Ag 4d": 26, "Pu 5f": 2, "the rest": 2}, "shares_of_the_lowest_empty_state_percent": {"Cl 3p": 59, "Ag 4d": 35, "Pu 6d": 3, "the rest": 3}}, "structure": {"cell": {"a": 6.234, "b": 6.518, "c": 7.628, "alpha": 86.98, "beta": 87.78, "gamma": 79.84}, "sites": [["Li", "2i", 0.4612, 0.4562, 0.2398], ["Ag", "1a", 0, 0, 0], ["Pu", "1b", 0, 0, 0.5], ["Cl", "2i", 0.1953, 0.1573, 0.7502], ["Cl", "2i", 0.2465, 0.1702, 0.2759], ["Cl", "2i", 0.2697, 0.6487, 0.5088], ["Cl", "2i", 0.2884, 0.6849, 0.0017]], "relaxed_in": "r²SCAN+U (U = 1 eV on Pu)", "starting_structure": "a calculated one from the Alexandria database"}, "ground_state": {"method": "r²SCAN+U", "program": "dft", "energy_above_hull_meV_per_atom": 32, "magnetic_order": "antiferromagnetic"}, "notes_on_the_results": {"notes": ["Part of Pu 6d lies far down, among the s bands, which pull its lower mark down to −14.6 eV, and can pull its centre too, which comes out at −5.65 eV, so neither is given as a value.", "The remaining notes are on the crystal's structure and ground state.", "The ground state's moments on plutonium are the spins alone, without the orbital moments that spin–orbit coupling brings. The real moments on plutonium, and their order, may be quite different, or they may vanish.", "The electrons with a U may settle in several states, and this is the lowest that a search found in this cell.", "The crystal has moments on Ag, which has no U, and in our tests on such compounds the gap in r²SCAN+U was typically a third of HSE06's."]}, "run_times": {"this_property": ["r²SCAN+U single point with density of states (24 atoms, 60 k-points, 360-point k-mesh for the density of states, spin-polarised): 3.6 min on 16 vCPUs (Intel Xeon)."]}}